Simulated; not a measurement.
{"formula": "La5FePb3", "space_group": "P6_3/mcm", "property": "plasma frequency and Fermi velocity", "method": {"name": "r²SCAN", "program": "The DFT code and BoltzTraP2 26.3.1", "known_error": "In our tests on 28 metals, its plasma frequencies missed the measured ones by 13% in the median and were mostly too high, most of all in the magnets Fe and FeSn, at 1.7 and 2.6 times the measured."}, "notes": ["BoltzTraP2 interpolated the bands from 560 irreducible k-points. The sums over the Fermi surface are at 300 K, without spin–orbit coupling. The plasma frequency is Drude's, unscreened. All electrons are taken to have one mean free path λ, which isn't calculated. Correlations that make electrons heavier are left out.", "These are the figures of the magnetic order that is given, and can change much with that order.", "The remaining notes are on the crystal's structure and ground state.", "r²SCAN puts the magnetic metals Cr, Fe and Co too low in energy beside many of their compounds, so one that has been made can seem unstable, most of all where that element is among its competing phases.", "r²SCAN can give a metal moments that are too large, or that the real one lacks, and can choose the wrong order."], "values": {"plasma_frequency_eV": 1.22, "rms_fermi_velocity_1e5_m_per_s": 2.22, "resistivity_times_mean_free_path_1e-16_ohm_m2": 80.6, "lowest_plasma_frequency_eV": 1.0, "highest_plasma_frequency_eV": 1.56, "resistivity_times_mean_free_path_along_best_axis_1e-16_ohm_m2": 51.9, "resistivity_times_mean_free_path_along_worst_axis_1e-16_ohm_m2": 111, "spin_polarisation_of_current_percent": -66}, "structure": {"cell": {"a": 9.7, "c": 7.178}, "sites": [["La", "4d", "1/3", "2/3", 0], ["La", "6g", 0.2483, 0, 0.25], ["Fe", "2b", 0, 0, 0], ["Pb", "6g", 0.6087, 0, 0.25]], "relaxed_in": "r²SCAN", "starting_structure": "a calculated one from the Materials Project"}, "ground_state": {"method": "r²SCAN", "program": "dft", "energy_above_hull_meV_per_atom": 142, "magnetic_order": "ferromagnetic"}, "notes_on_the_results": {"notes": ["The plasma frequency is 1.00 eV in the ab plane and 1.56 along c, with a root mean square of 1.22.", "The resistivity times λ is 111 × 10⁻¹⁶ Ω m² in the ab plane and 51.9 along c, with a harmonic mean of 80.6.", "The mean plasma frequency is 0.50 eV for the majority spin and 1.11 eV for the minority spin, which add in squares. In these sums the two spins have 0.04 and 0.33 states per eV and atom, with root-mean-square velocities of 2.69 and 2.15 × 10⁵ m/s. With one relaxation time, the current's spin polarisation is 66%, in favour of the minority spin."]}, "run_times": {"this_property": ["r²SCAN single point with band energies, 9 runs (18 atoms, 175 k-points, spin-polarised): from 27 s (bands at 20 k-points) to 3.2 min (bands at 560 k-points) on 16 vCPUs (AMD EPYC), summing to 17 min.", "BoltzTraP2, band interpolation and Boltzmann transport, 5 runs (18 atoms): from 4 s (25 bands, 20 irreducible k-points) to 10 s (27 bands, 560 irreducible k-points) on 4 vCPUs (AMD EPYC), summing to 29 s.", "Together these used 4.5 vCPU-hours."]}}